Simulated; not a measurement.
{"material": "amorphous In₆₅Zn₃₅ oxide", "nominal_atomic_percent": {"In": 27.96, "O": 56.99, "Zn": 15.05}, "how_its_cells_were_made": "The learned potential PET-MAD-S 1.6 cooled 6 melts of about 100 atoms (starting temperature 3100 to 3600 K) at 68 to 80 K/ps, with its pressure corrected to DFT's, to 45% of their starting temperature, and then to 300 K in a few ps. VASP, in r²SCAN+rVV10 without spin, then relaxed each glass's atoms and volume at 0 K. Springs kept the hot anions from pairing. So fast a quench leaves more disorder than a real glass has, and the composition may really crystallise or unmix.", "cell": "Number 1 of 6. One cell's values scatter about the glass's.", "atoms_in_the_cell": {"In": 28, "O": 57, "Zn": 15}, "structure": {"method": "A learned potential's quench, last relaxed in r²SCAN+rVV10 by our DFT code.", "cubic_cell_side_angstrom": 10.886, "positions_angstrom": {"In": [[2.61, 5.39, 9.47], [7.7, 3.26, 6.47], [10.41, 7.73, 8.29], [4.57, 2.62, 3.92], [5.35, 8.39, 5.35], [9.32, 3.28, 3.66], [7.45, 0.22, 5.08], [4.73, 1.19, 6.9], [7.92, 8.81, 0.06], [3.83, 4.44, 6.49], [4.21, 7.98, 0.5], [10.5, 9.09, 5.28], [10.77, 5.37, 0.49], [2.6, 1.73, 9.36], [5.13, 10.42, 9.67], [0.33, 6.11, 3.39], [5.8, 5.19, 0.98], [8.59, 6.97, 2.59], [2.3, 0.19, 1.38], [10.5, 1.36, 6.42], [1.89, 0.56, 4.25], [9.63, 10.77, 2.32], [3.51, 5.75, 3.29], [8.32, 6.79, 5.92], [10.4, 3.11, 9.09], [0.53, 8.5, 0.16], [5.42, 3.54, 9.09], [2.12, 9.58, 7.53]], "O": [[9.89, 9.96, 0.3], [9.61, 5.98, 7.43], [4.41, 8.47, 9.39], [4.57, 6.17, 5.26], [0.87, 8.01, 6.67], [0.03, 4.52, 4.66], [0.98, 10.59, 5.99], [2.52, 2.12, 2.56], [3.66, 2.85, 7.9], [3.37, 10.35, 3.09], [1.95, 5.33, 7.18], [1.61, 4.88, 2.11], [9.26, 4.39, 10.34], [5.26, 4.56, 2.9], [10.61, 7.18, 1.59], [8.23, 9.03, 2.12], [2.37, 8.91, 0.95], [9.42, 4.98, 2.34], [0.24, 1.93, 4.48], [3.94, 0.65, 0.07], [3.65, 8.35, 6.62], [5.62, 1.63, 2.47], [7.21, 9.97, 9.35], [9.3, 10.52, 4.4], [6.99, 7.18, 4.12], [7.16, 4.28, 8.22], [4.37, 7.58, 2.62], [9.21, 1.94, 1.99], [6.49, 3.42, 0.15], [3.46, 0.08, 8.26], [3.59, 1.26, 5.2], [5.9, 1.46, 8.78], [1.15, 4.01, 10.19], [4.43, 5.42, 8.38], [0.92, 6.71, 9.9], [6.05, 10.39, 6.54], [9.12, 1.63, 9.9], [9.8, 7.34, 4.37], [7.83, 2.22, 4.62], [0.76, 10.26, 2.81], [6.99, 6.86, 1.12], [5.72, 9.49, 0.86], [1.22, 1.32, 0.05], [7.95, 4.87, 5.13], [3.96, 5.94, 0.27], [0.67, 1.49, 8.31], [5.52, 3.11, 5.91], [3.71, 3.3, 10.59], [8.86, 7.37, 9.73], [8.47, 0.98, 6.93], [6.54, 7.56, 6.96], [6.09, 9.81, 3.98], [9.89, 3.31, 7.07], [2.01, 7.14, 4.07], [9.05, 8.7, 6.81], [0.63, 9.46, 9.08], [3.07, 4.06, 4.54]], "Zn": [[8.38, 2.79, 0.47], [5.19, 10.68, 2.45], [4.95, 2.2, 0.8], [6.22, 5.36, 4.45], [4.91, 7.27, 8.01], [6.29, 8.37, 2.58], [7.37, 9.26, 7.58], [10.69, 0.32, 9.87], [2.58, 8.62, 2.98], [0.12, 4.87, 6.57], [2.1, 3.25, 0.98], [2.38, 6.94, 6.05], [7.78, 0.94, 8.75], [1.43, 3.36, 3.82], [8.35, 5.59, 9.01]]}}, "density": {"method": "The volume that VASP's r²SCAN+rVV10 gave after the learned potential's quench.", "known_error": "It was 4% from the measured density (root mean square) in 45 oxide glasses and dense films.", "g_per_cm3": 6.57}, "thermal_conductivity": {"method": "Calculated by the harmonic theory of Allen and Feldman, in r²SCAN+rVV10 without spin, by our plane-wave PAW DFT code. That relaxed the cell's atoms again at its volume, to 0.003 eV/Å, and found its force constants by perturbation theory, at 500 eV and Γ. They were interpolated to 4×4×4 wavevectors, with the long-ranged forces of the Born charges. A mode's diffusivity sums its couplings to the others by the heat flux, and we gave that sum's delta function a Gaussian's standard deviation of 0.95 meV, which is four spacings of the lower half of the modes. The modes have Bose–Einstein statistics, and the structure is frozen at every temperature. Anharmonicity, the long free paths of sound waves, any electrons' heat and a film's interfaces are left out.", "known_error": "It usually reads low, and it failed its check on films. For about 55 bulk oxide glasses at room temperature, it gave a median 0.8 of the measured value, and 0.65 to 1.1 for eight in ten. About a quarter of those were measured as diffusivities, which we multiplied by our own heat capacities. For 19 oxide and nitride films the median was 0.8 too, but that range was 0.5 to 1.6, and it predicted the changes between one laboratory's films no better than assuming none. In–Zn and In–Ga–Zn oxides read 0.45 to 0.75, and no oxide of Hf or Zr could be checked. Other temperatures are nearly unchecked, and the cold values can be much lower still, as Si₃N₄'s was at 100 K.", "cautions": ["Some of these results are doubtful; see the notes after them."], "at_300_k_w_per_m_k": 0.838, "along_x_y_and_z_at_300_k_w_per_m_k": [0.798, 0.888, 0.828], "by_temperature_w_per_m_k": {"100 K": 0.48, "150 K": 0.627, "200 K": 0.727, "250 K": 0.793, "300 K": 0.838, "400 K": 0.891, "500 K": 0.919, "600 K": 0.935}, "notes_on_the_results": {"cautions": ["In this cell, the Bragg reflections are near or over our limit for a glass, so there may be some crystalline order."]}}, "dielectric_response": {"method": "Perturbation theory in r²SCAN+rVV10 by our DFT code, on a shifted 2×2×2 mesh, with the ions' part from the harmonic modes at Γ. One soft mode can dominate that part in a cell.", "known_error": "These weren't themselves checked against measurements. In 356 oxide cells both constants were a median 2% above those of a method in VASP, whose static constant erred by about 25% against measured oxides. That one was 1.6 to 1.8 times too high for five of nine films with much La or Zr, and only 0.4 to 0.6 of the four highest measured constants, those of Nb₂O₅, SrTa₂O₆, LaLuO₃ and a bismuth borate.", "electronic_dielectric_constant": 4.57, "static_dielectric_constant": 14.7, "mean_born_charges_e": {"In": 3.23, "O": -2.15, "Zn": 2.14}}, "run_times": ["r²SCAN+rVV10 relaxation, perturbation theory with a field and Allen–Feldman sums in our DFT code (100 atoms): 930 s on 16 vCPUs (AMD EPYC)."]}